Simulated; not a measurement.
{"formula": "Sc6Pt5", "space_group": "Immm", "property": "relaxed structure and formation energy", "method": {"name": "r²SCAN", "program": "our DFT code", "known_error": "On alloys and other crystals with few anions or none in our tests, it missed measured formation enthalpies by 0.05 eV per atom and volumes by 1.5% on average. Its competing phases and elements may have used any of our builds. Put on one zero, their energies agreed within 0.13 meV per atom in nine of ten, but about one magnetic run in fifty ended in another state."}, "notes": ["A learned potential took the relaxation's first steps, and DFT finished it. No distortion of lower symmetry was looked for, except any that an order of spins or orbitals brings, so the crystal may be unstable against one.", "The values with spin–orbit coupling rest on a further run, with no atom moved. All the others leave it out. In our tests on six compounds, our DFT code and VASP differed by 0.01 eV per atom on average in the coupling's effect on the formation energy.", "The hull is built from a list of measured and predicted phases of these elements, in the same method. Most of those were relaxed by a learned potential and then loosely by DFT, which in a few left the potential's cell as it was.", "In our tests the cohesive energies of 22 transition metals missed by 0.4 eV per atom on average, and a compound carries its elements' errors in proportion.", "The states at the Fermi level are averaged over about 0.1 eV.", "A label such as Sc1 counts that element's sites, in the structure's order.", "The formation energy is relative to hcp Sc (ferromagnetic in r²SCAN, unlike the real metal; the moments lower that metal by about 40 meV per Sc atom) and fcc Pt.", "Our list of phases has no other structure of this formula, so none was compared."], "values": {"formation_energy_eV_per_atom": -1.22, "energy_above_hull_meV_per_atom": 26, "cohesive_energy_eV_per_atom": 6.0, "band_gap_eV": 0.0, "states_at_fermi_level_per_eV_per_atom": 0.54, "unenhanced_sommerfeld_coefficient_mJ_per_K2_per_mol_of_atoms": 1.28, "density_g_per_cm3": 9.98, "volume_Å3_per_atom": 18.84, "magnetic_order": "none", "formation_energy_with_spin_orbit_eV_per_atom": -1.203, "band_gap_with_spin_orbit_eV": 0.0, "states_at_fermi_level_with_spin_orbit_per_eV_per_atom": 0.57, "dimensions_of_bonding": 3, "is_polar": false, "nearest_neighbours_Å": {"Sc–Pt": 2.8}, "neighbours": {"Sc1": "6 Pt (2 at 2.83, 2 at 2.84 and 2 at 2.86 Å) and 6 Sc (4 at 3.18, 1 at 3.26 and 1 at 3.43 Å)", "Sc2": "7 Pt at 2.80 to 2.84 Å and 6 Sc at 3.18 to 3.40 Å", "Pt1": "8 Sc (4 at 2.80 and 4 at 2.84 Å) and 4 Pt at 3.23 Å [distorted cuboctahedron]", "Pt2": "8 Sc (2 at 2.83, 4 at 2.84 and 2 at 2.86 Å) and 4 Pt (2 at 3.17 and 2 at 3.23 Å)", "Pt3": "8 Sc (4 at 2.81, 2 at 2.83 and 2 at 2.84 Å) and 2 Pt at 3.17 Å"}, "lowest_mixture_of_other_formulas": [{"formula": "ScPt", "space_group": "Cmcm", "share_of_atoms": 0.545, "formation_energy_eV_per_atom": -1.32, "structure_is_from": "OQMD"}, {"formula": "Sc3Pt2", "space_group": "P-3m1", "share_of_atoms": 0.455, "formation_energy_eV_per_atom": -1.157, "structure_is_from": "OQMD"}], "energy_above_that_mixture_meV_per_atom": 26}, "structure": {"cell": {"a": 4.541, "b": 6.686, "c": 13.652}, "sites": [["Sc", "4g", 0, 0.2563, 0], ["Sc", "8l", 0, 0.2461, 0.3366], ["Pt", "2b", 0, 0.5, 0.5], ["Pt", "4i", 0, 0, 0.1681], ["Pt", "4j", 0.5, 0, 0.3306]], "relaxed_in": "r²SCAN", "before_relaxation": {"source": "a calculated one from the Alexandria database", "space_group": "Immm", "cell": {"a": 4.633, "b": 6.538, "c": 13.912}, "sites": [["Sc", "4g", 0, 0.2534, 0], ["Sc", "8l", 0, 0.2479, 0.3375], ["Pt", "2b", 0, 0.5, 0.5], ["Pt", "4i", 0, 0, 0.1718], ["Pt", "4j", 0.5, 0, 0.3325]]}}, "notes_on_the_results": {"notes": ["The ScPt in the mixture lies 15 meV per atom below a measured form, which is in space group Pm-3m (COD 1523662).", "The relaxed crystal is itself among the listed phases, one from Alexandria.", "No lower state came from starting with parallel or opposed spins."]}, "run_times": {"relaxation_and_ground_state": ["The learned potential PET-MAD, first guess at the structure, which DFT may not use (11 atoms): 13 s on 4 vCPUs (Intel Xeon).", "Our DFT code, r²SCAN single point, 9 runs (11 atoms): from 11 s (160 k-points, light settings) to 23 s (432 k-points) on 4 vCPUs (AMD EPYC), summing to 2.6 min.", "Our DFT code, r²SCAN single point, 4 runs (22 atoms, spin-polarised, light settings): from 14 s (80 k-points) to 30 s (120 k-points) on 16 vCPUs (AMD EPYC), summing to 89 s.", "Our DFT code, r²SCAN relaxation (11 atoms, 192 k-points, 6 steps): 13 s on 16 vCPUs (AMD EPYC).", "Our DFT code, r²SCAN single point with band energies (11 atoms, 192 k-points, bands at 171 k-points): 13 s on 16 vCPUs (AMD EPYC).", "Our DFT code, r²SCAN single point with density of states (11 atoms, 135 k-points, 1,080-point k-mesh for the density of states): 12 s on 16 vCPUs (AMD EPYC).", "Our DFT code, r²SCAN+SOC single point with density of states (11 atoms, 135 k-points, 1,080-point k-mesh for the density of states): 32 s on 16 vCPUs (AMD EPYC).", "Together these used 54 vCPU-minutes."]}}